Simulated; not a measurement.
{"formula": "Sc6Ni2Pd", "space_group": "Immm", "property": "orbital make-up of the electronic states", "method": {"name": "r²SCAN, with Löwdin's projections of the states", "program": "our DFT code", "known_error": "In our tests on 61 crystals, our DFT code and VASP agreed within 0.05 eV on a centre and 1 point on a share nine times in ten, but another choice of orbitals often changes a share by 10 to 60% of itself, and typically moves a centre by 0.1 eV, or by 0.3 for an early metal's d and 0.7 for a metal's p."}, "notes": ["Our DFT code projects the states on free atoms' orbitals, made orthogonal by Löwdin's method, and our own script averages over energy, so counts and shares are approximate.", "A shell's centre is the mean energy of the middle 80% of its filled states, over all its element's atoms, and its marks are the means around their 10% and 90% points. Its count includes its share of the bonds, so a formally empty shell has one too.", "Energies are from the Fermi level, and states are counted down to −12 eV, or −17 for Sc 3d. A shell may have gaps between its marks, so its centre is a mean and needn't be a level. Weight in a distant band can pull a mark far out, and the centre too.", "Densities of states are of both spins, and are converged to about 5%, except beside narrow peaks and in dips. Those at the Fermi level are averaged over about 0.1 eV, so beside a steep edge they take in its tail.", "The rest of the states lies in shells that aren't named, such as most elements' outer s, or in no orbital, as between the atoms. Most metals' empty p shells aren't projected on, so their neighbours' counts and shares take in part of that weight.", "The d shell of Sc is wide enough to take in part of the neighbours' states, so its weight in the filled states and at the Fermi level can be too high."], "structure": {"cell": {"a": 8.763, "b": 8.943, "c": 8.836}, "sites": [["Sc", "8l", 0, 0.2019, 0.1733], ["Sc", "8m", 0.3025, 0, 0.2473], ["Sc", "8n", 0.3186, 0.2712, 0], ["Ni", "4e", 0.1482, 0, 0], ["Ni", "4i", 0, 0, 0.3745], ["Pd", "2b", 0, 0.5, 0.5], ["Pd", "2d", 0.5, 0, 0.5]], "relaxed_in": "r²SCAN", "starting_structure": "a calculated one from the Alexandria database"}, "values": {"filled_shells": {"Sc 3d": {"electrons_per_atom": 1.9, "centre_eV": -1.47, "lower_mark_eV": -3.5, "upper_mark_eV": -0.2}, "Ni 3d": {"electrons_per_atom": 8.9, "centre_eV": -2.31, "lower_mark_eV": -3.1, "upper_mark_eV": -1.4}, "Pd 4d": {"electrons_per_atom": 9.3, "centre_eV": -3.64, "lower_mark_eV": -4.0, "upper_mark_eV": -2.8}}, "states_at_the_fermi_level_per_eV_per_atom": 0.88, "mean_states_per_eV_per_atom_in_ranges_from_the_fermi_level": {"−1.5 to 0 eV": 0.76, "−0.3 to 0 eV": 1.0, "0 to 0.3 eV": 0.96, "0 to 1.5 eV": 1.27}, "shares_at_the_fermi_level_percent": {"Sc 3d": 69, "Ni 3d": 8, "Pd 4d": 1, "the rest": 22}, "states_at_the_fermi_level_per_eV_per_atom_of_its_element": {"Sc 3d": 0.92, "Ni 3d": 0.3, "Pd 4d": 0.11}}, "ground_state": {"method": "r²SCAN", "program": "our DFT code", "energy_above_hull_meV_per_atom": 21, "magnetic_order": "none"}, "notes_on_the_results": {"notes": ["Within 1.5 eV of the Fermi level the density of states, per eV and atom and averaged over about 0.1 eV, is highest (1.92) at +1.05 eV. Within 1.5 eV of the Fermi level it is lowest (0.52) at −1.05 eV."]}, "run_times": {"this_property": ["Our DFT code, r²SCAN single point with density of states (18 atoms, 6×6×6 k-mesh, 11×11×11 k-mesh for the density of states): 78 s on 16 vCPUs (AMD EPYC)."]}}